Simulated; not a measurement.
{"formula": "CaFe(NO)(CN)5·4H2O", "space_group": "P-1", "property": "refractive index and optical absorption", "method": {"name": "r²SCAN+rVV10 by independent particles, moved to HSE06's gap, without excitons, local fields, phonons or spin–orbit coupling", "program": "dft"}, "notes": ["Local fields would lower the index and the absorption most for light polarised perpendicular to its layers. In our tests on four layered semiconductors, that index less the one within the layers was 0.2 to 0.6 too high, so a large birefringence may be half the real one, and a small one many times too small or of the wrong sign.", "The onsets share the error of HSE06's gap. In our tests on eight compounds of Cr, Fe, Co or Ni without moments, HSE06's gap was always wider than the measured one, by 0.5 to 2.3 eV, about as much as it lay above plain r²SCAN's.", "Coordinates of k are in the reciprocal axes of the conventional cell.", "The remaining notes are on the crystal's structure and ground state.", "The gap in r²SCAN+rVV10 is typically 20 to 30% too narrow, by our tests."], "caution": "Some of these results are doubtful; see the notes after them.", "structure": {"cell": {"a": 7.566, "b": 8.879, "c": 9.907, "alpha": 77.96, "beta": 68.12, "gamma": 78.92}, "sites": [["Ca", "2i", 0.0652, 0.2549, 0.2322], ["Fe", "2i", 0.3825, 0.2081, 0.6628], ["C", "2i", 0.1738, 0.3721, 0.6884], ["C", "2i", 0.2199, 0.0602, 0.6803], ["C", "2i", 0.2846, 0.1647, 0.8725], ["C", "2i", 0.4204, 0.9556, 0.3184], ["C", "2i", 0.4711, 0.6575, 0.3077], ["O", "2i", 0.0314, 0.7568, 0.5096], ["O", "2i", 0.1389, 0.6368, 0.9045], ["O", "2i", 0.3034, 0.7878, 0.0308], ["O", "2i", 0.3379, 0.3868, 0.1012], ["O", "2i", 0.4796, 0.7329, 0.6424], ["N", "2i", 0.0526, 0.4758, 0.709], ["N", "2i", 0.121, 0.9683, 0.6958], ["N", "2i", 0.2247, 0.1367, -0.0002], ["N", "2i", 0.301, 0.0527, 0.3013], ["N", "2i", 0.3793, 0.5831, 0.2828], ["N", "2i", 0.4644, 0.2433, 0.4813], ["H", "2i", 0.0175, 0.8495, 0.4412], ["H", "2i", 0.104, 0.6762, 0.4512], ["H", "2i", 0.1806, 0.6973, 0.957], ["H", "2i", 0.1888, 0.5306, 0.93], ["H", "2i", 0.2804, 0.9, 0.0269], ["H", "2i", 0.2882, 0.7442, 0.1322], ["H", "2i", 0.3597, 0.4538, 0.1586], ["H", "2i", 0.4592, 0.3214, 0.0612]], "relaxed_in": "r²SCAN+rVV10", "starting_structure": "a measured one from the Crystallography Open Database"}, "values": {"refractive_index_at_long_wavelengths": 1.7, "electronic_permittivity": 2.88, "refractive_index_at_589_nm": 1.73, "refractive_index_at_589_nm_by_polarisation": {"at 11° from a": 1.65, "at 22° from b": 1.67, "nearly perpendicular to the ab plane": 1.87}, "birefringence_at_long_wavelengths": 0.176, "birefringence_at_589_nm": 0.212, "abbe_number": 28, "onset_of_direct_absorption_at_1_per_μm_eV": 4.15, "onset_above_band_gap_eV": 0.02, "onset_of_direct_absorption_at_10_per_μm_eV": 4.83, "direct_absorption_at_589_nm_per_μm": 0, "efficiency_of_an_ideal_solar_cell_0.5_μm_thick_by_direct_absorption_percent": 0.0}, "ground_state": {"method": "r²SCAN+rVV10", "program": "dft", "energy_above_hull_meV_per_atom": 318, "magnetic_order": "none"}, "notes_on_the_results": {"notes": ["The shift to HSE06's gap, of 1.43 eV, is probably set by d or f levels. It would then be false for the other transitions, and this spectrum far from the real one.", "Every transition is moved up by 1.43 eV, which makes the least direct gap 4.13 eV, as in HSE06. That is also its band gap, to within 0.02 eV.", "The transition across r²SCAN+rVV10's least direct gap, at the zone-boundary point k = (0.5, 0, 0.5), is forbidden or nearly so: its Kane energy 2|p|²/m is under 0.01 eV. The first transition at that point whose mean Kane energy is 1 eV or more lies 1.01 eV higher.", "Some polarisation reaches 1 per μm at 4.13 eV, and each has done so by 5.08 eV. But they don't all reach it at once until 5.24 eV.", "Up to 11 eV, the mean ε₂, smoothed by 0.1 eV, has 5 peaks, of which the lowest in energy and the most prominent are 4.2 at 5.0 eV, 2.1 at 7.5 eV, 4.4 at 8.7 eV and 4.4 at 9.3 eV.", "If this gap lies between the filled and the empty d levels of Fe, HSE06 may overstate it, since in pyrite it sets such levels over 1 eV farther apart than GW does (Zhang and Jiang, 2021, Front. Chem. 9, 747972). The onsets would then be too high, and the index too low.", "The remaining notes are on the crystal's structure and ground state.", "Its volume ends 7% smaller than in the measured structure from which it began. The calculation leaves out thermal and zero-point expansion."], "on_the_method": {"known_error": "In our test on pyrite, in which so large a shift was set by d levels, this method put the edge of absorption over 1 eV too high."}}, "run_times": {"this_property": ["HSE06 single point with band energies (52 atoms, 18 k-points, bands at 7 k-points): 37 s on 32 vCPUs (AMD EPYC).", "r²SCAN+rVV10 single point with independent-particle optics (52 atoms, 36 k-points, 271 bands, k·p interpolation between the k-points): 49 s on 16 vCPUs (AMD EPYC).", "r²SCAN+rVV10 single point with independent-particle optics (52 atoms, 36 k-points, 1 k-point for the optics, 96 empty bands): 39 s on 16 vCPUs (AMD EPYC).", "Together these used 43 vCPU-minutes."]}}